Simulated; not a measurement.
{"formula": "Na2Sn(OH)6", "space_group": "R-3", "property": "large polarons", "method": {"name": "r²SCAN+rVV10, by Fröhlich's model and Feynman's solution of it, from the band masses, the Born charges and the vibrations at Γ, with the response to a field in r²SCAN", "program": "dft", "known_error": "In our tests on six simple semiconductors and halides, the electrons' coupling lay within 20% of the value that follows from measurements in five (listed by Devreese, arXiv:cond-mat/0004497) and was half of it in CuCl (whose measured phonon we took from memory), and holes, edges of d or f bands and compounds of Pb, Bi or Po weren't tested."}, "notes": ["Spin–orbit coupling is left out. Where an edge is made of the levels of Sn, other than s levels, it can change that carrier's mass severalfold, and the other values change with the mass.", "Masses are in electron masses, at the polar phonons' energy from each band edge, and α is the Fröhlich coupling. The model leaves out short-range forces, which can trap a carrier whatever its α.", "Here k is in the reciprocal vectors of the cell that is given.", "The remaining notes are on the crystal's structure and ground state.", "A real form can lie above another if it is made at high pressure or temperature. DFT can also misrank two forms, as r²SCAN puts rutile above anatase, and hcp Co above bcc.", "The gap in r²SCAN+rVV10 is typically 20 to 30% too narrow, by our tests."], "caution": "Some of these results are doubtful; see the notes after them.", "values": {"electron_frohlich_coupling": null, "electron_polaron_binding_meV": null, "electron_polaron_mass_m_e": null, "hole_frohlich_coupling": null, "hole_polaron_binding_meV": null, "hole_polaron_mass_m_e": null, "mean_longitudinal_polar_phonon_meV": null}, "structure": {"cell": {"a": 5.875, "c": 13.922}, "sites": [["Na", "6c", 0, 0, 0.333], ["Sn", "3a", 0, 0, 0], ["O", "18f", 0.0373, 0.3724, 0.7479], ["H", "18f", 0.0937, 0.7057, 0.519]], "relaxed_in": "r²SCAN+rVV10", "starting_structure": "a calculated one from the Materials Project"}, "ground_state": {"method": "r²SCAN+rVV10", "program": "dft", "energy_above_hull_meV_per_atom": 8, "magnetic_order": "none"}, "notes_on_the_results": {"notes": ["A vibration at Γ is imaginary, at 62i cm⁻¹, so the crystal would distort. That vibration's kinetic energy is 46% H, 29% O and 18% Na.", "ε∞ is 2.55. What follows is for the undistorted crystal, and leaves out any vibration that stays imaginary with the long wave's own field. By the others, 1/ε∞ − 1/ε₀, as a mean over directions, is 0.370. The longitudinal polar modes that screen most lie between 22 and 72 meV. One mean stands for them only roughly. Of all this, only ε∞ counts as a value.", "Electrons, at Γ: the conductivity mass is 0.45, and α uses ⟨√m⟩² = 0.45. Summed over the polar modes, α is 4.30, and with a mean phonon of 48 meV the length √(ħ/2mω) is 13.3 Å. The polaron is bound by 222 meV, and its mass is 1.3. None of these numbers for the electrons counts as a value, since the crystal would distort.", "Holes, at the zone-boundary point k = (0, 0.5, 1): the conductivity mass is 6.0, and α uses ⟨√m⟩² = 11. Summed over the polar modes, α is 21.44, and with a mean phonon of 49 meV the length √(ħ/2mω) is 2.7 Å. The polaron is bound by 2500 meV, and its mass is 120000. With the band's anisotropy, the coupling is taken to add to the polaron's mass as α = 31.81 would in a round band. By direction and band, the masses run from about 2.3 to 84 or more, so one mass stands for them only roughly. The polaron's binding and mass are unsure, since so strongly coupled a carrier may well trap itself and hop, which a large polaron's model doesn't describe. None of these numbers for the holes counts as a value, since the crystal would distort.", "The remaining notes are on the crystal's structure and ground state.", "The crystal's relaxation moved far from the starting structure.", "The crystal lies 8 meV per atom above another structure of this formula, one from OQMD in space group P-3."]}, "run_times": {"this_property": ["r²SCAN+rVV10 finite-difference Γ-point phonons with their ground state (15 atoms, 4×4×4 k-mesh): 46 s on 16 vCPUs (Intel Xeon).", "r²SCAN DFPT permittivity and Born charges with their ground state (15 atoms, 4×4×4 k-mesh, further k-points of its own for the field's response): 9 s on 16 vCPUs (Intel Xeon).", "r²SCAN+rVV10 single point with band energies, 2 runs (15 atoms, 4×4×4 k-mesh): 5 s (bands at 77 k-points) and 7 s (bands at 189 k-points) on 16 vCPUs (Intel Xeon).", "Together these used 18 vCPU-minutes."]}}